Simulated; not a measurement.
{"series": "Ions by the loss of dmbd from Ru(dmbd)(CO)ₙ, in the gas", "what_changes": "the number of CO ligands, n", "about": "These values are gathered from the members' own records, and the series may have further members that aren't given here. A pair of members is compared in the methods that have both. The methods disagree on it if two put it in opposite orders, each by more than any stated margin, and it's otherwise too close to tell if one is within that margin. Signs are counted likewise. A percentage is null where the mean size is within the margin. Agreement between methods doesn't show that they're right.", "quantities": [{"quantity": "the threshold at 0 K of dissociative ionisation, in eV", "methods_and_checks": ["A threshold is the least energy that an electron has to bring for the parts at rest, with no barrier or resonance calculated, and a negative one means that the step gives out energy. Single points in PySCF, in a triple-zeta basis with diffuse functions (quadruple zeta for CCSD(T)), on ωB97X-D3(BJ) structures, with a shared spin–orbit shift and, unless the value is vertical, zero-point energy. A member may never have been made. Each ion has the lowest form that any start reached. Other isomers weren't searched for, and may lie lower. The check that follows covers only the members that are marked as within it. On 16 measured thresholds of dissociative ionisation (of halomethanes, three hydrides and three carbonyls), ωB97M-V is off by a mean of 0.25 eV (2.1%), which passes the limit of 3% that was set beforehand, as do its trends."], "members": [{"member": "e⁻ + Ru(dmbd) → Ru⁺ + dmbd + 2 e⁻", "note": "ωB97M-V is 0.54 eV from CCSD(T) for this value, so the main value is unsure. CCSD(T) is unsure, since its triples move it by 0.93 eV for this value. Its own record has more doubts.", "ωB97M-V": 9.24, "PBE0-D3(BJ)": 9.66, "r²SCAN-D4": 10.05, "B2GP-PLYP-D3(BJ)": 9.84, "CCSD(T)": 9.78}, {"member": "e⁻ + Ru(dmbd)(CO) → Ru(CO)⁺ + dmbd + 2 e⁻", "note": "ωB97M-V lies 0.34 eV outside the other functionals' range for this value, so the main value is unsure. In smaller compounds of transition metals where it did so, CCSD(T) usually lay towards the others.", "ωB97M-V": 9.92, "PBE0-D3(BJ)": 10.25, "r²SCAN-D4": 10.55, "B2GP-PLYP-D3(BJ)": 10.65}, {"member": "e⁻ + Ru(dmbd)(CO)2 → Ru(CO)2⁺ + dmbd + 2 e⁻", "ωB97M-V": 9.96, "PBE0-D3(BJ)": 10.24, "r²SCAN-D4": 10.45, "B2GP-PLYP-D3(BJ)": 10.75}, {"member": "e⁻ + Ru(dmbd)(CO)3 → Ru(CO)3⁺ + dmbd + 2 e⁻", "ωB97M-V": 10.03, "PBE0-D3(BJ)": 10.33, "r²SCAN-D4": 10.53, "B2GP-PLYP-D3(BJ)": 10.86}], "agreement": {"margin": 0.05, "all methods": {"on_each_member's_sign": {"agree": 4, "disagree": 0}, "on_each_pair's_order": {"agree": 4, "disagree": 1, "too_close_to_tell": 1}}, "PBE0-D3(BJ) against ωB97M-V": {"on_each_member's_sign": {"agree": 4, "disagree": 0}, "on_each_pair's_order": {"agree": 5, "disagree": 0, "too_close_to_tell": 1}, "mean_difference": 0.333, "mean_absolute_difference_as_percent_of_the_mean_size": 3.4, "mean_absolute_difference_in_changes_between_members_as_percent_of_their_mean_size": 18.7}, "r²SCAN-D4 against ωB97M-V": {"on_each_member's_sign": {"agree": 4, "disagree": 0}, "on_each_pair's_order": {"agree": 4, "disagree": 0, "too_close_to_tell": 2}, "mean_difference": 0.607, "mean_absolute_difference_as_percent_of_the_mean_size": 6.2, "mean_absolute_difference_in_changes_between_members_as_percent_of_their_mean_size": 45.2}, "B2GP-PLYP-D3(BJ) against ωB97M-V": {"on_each_member's_sign": {"agree": 4, "disagree": 0}, "on_each_pair's_order": {"agree": 5, "disagree": 0, "too_close_to_tell": 1}, "mean_difference": 0.737, "mean_absolute_difference_as_percent_of_the_mean_size": 7.5, "mean_absolute_difference_in_changes_between_members_as_percent_of_their_mean_size": 31.1}}}, {"quantity": "the threshold at 0 K of dissociative attachment, with the electron on what remains, in eV", "methods_and_checks": ["A threshold is the least energy that an electron has to bring for the parts at rest, with no barrier or resonance calculated, and a negative one means that the step gives out energy. Single points in PySCF, in a triple-zeta basis with diffuse functions (quadruple zeta for CCSD(T)), on ωB97X-D3(BJ) structures, with a shared spin–orbit shift and, unless the value is vertical, zero-point energy. A member may never have been made. Each ion has the lowest form that any start reached. Other isomers weren't searched for, and may lie lower. Thresholds of attachment aren't checked against measurements."], "members": [{"member": "e⁻ + Ru(dmbd) → Ru⁻ + dmbd", "note": "CCSD(T) is unsure, since its triples move it by 0.62 eV for this value. One determinant may give only part of the spin–orbit lowering of the free Ru⁻, so thresholds that produce it may be too high.", "ωB97M-V": 1.41, "PBE0-D3(BJ)": 1.57, "r²SCAN-D4": 1.7, "B2GP-PLYP-D3(BJ)": 1.83, "CCSD(T)": 1.54}, {"member": "e⁻ + Ru(dmbd)(CO) → Ru(CO)⁻ + dmbd", "note": "In the reference determinant of B2GP-PLYP-D3(BJ), Ru(CO)⁻ is a mixture of spins (⟨S²⟩ is 1.43, against 0.75 for a pure doublet), which makes B2GP-PLYP-D3(BJ) less sure.", "ωB97M-V": 1.61, "PBE0-D3(BJ)": 1.63, "r²SCAN-D4": 1.55, "B2GP-PLYP-D3(BJ)": 1.9}, {"member": "e⁻ + Ru(dmbd)(CO)2 → Ru(CO)2⁻ + dmbd", "ωB97M-V": 1.58, "PBE0-D3(BJ)": 1.43, "r²SCAN-D4": 1.35, "B2GP-PLYP-D3(BJ)": 1.55}, {"member": "e⁻ + Ru(dmbd)(CO)3 → Ru(CO)3⁻ + dmbd", "ωB97M-V": 1.29, "PBE0-D3(BJ)": 1.04, "r²SCAN-D4": 0.84, "B2GP-PLYP-D3(BJ)": 1.08}], "agreement": {"margin": 0.05, "all methods": {"on_each_member's_sign": {"agree": 4, "disagree": 0}, "on_each_pair's_order": {"agree": 3, "disagree": 2, "too_close_to_tell": 1}}, "PBE0-D3(BJ) against ωB97M-V": {"on_each_member's_sign": {"agree": 4, "disagree": 0}, "on_each_pair's_order": {"agree": 4, "disagree": 1, "too_close_to_tell": 1}, "mean_difference": -0.055, "mean_absolute_difference_as_percent_of_the_mean_size": 9.8, "mean_absolute_difference_in_changes_between_members_as_percent_of_their_mean_size": 123.9}, "r²SCAN-D4 against ωB97M-V": {"on_each_member's_sign": {"agree": 4, "disagree": 0}, "on_each_pair's_order": {"agree": 3, "disagree": 2, "too_close_to_tell": 1}, "mean_difference": -0.113, "mean_absolute_difference_as_percent_of_the_mean_size": 17.5, "mean_absolute_difference_in_changes_between_members_as_percent_of_their_mean_size": 211.5}, "B2GP-PLYP-D3(BJ) against ωB97M-V": {"on_each_member's_sign": {"agree": 4, "disagree": 0}, "on_each_pair's_order": {"agree": 4, "disagree": 1, "too_close_to_tell": 1}, "mean_difference": 0.117, "mean_absolute_difference_as_percent_of_the_mean_size": 16.1, "mean_absolute_difference_in_changes_between_members_as_percent_of_their_mean_size": 195.6}}}]}